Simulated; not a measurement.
{"step": "Co(Cp)* + H* → Co* + CpH*", "abbreviations": {"CpH": "cyclopentadiene, C5H6", "Cp": "cyclopentadienyl, C5H5"}, "face": "CoAl(110)", "about": "Part of a network of reactions for the thermal atomic layer deposition of CoAl on itself. The slab was cut from the crystal at rev-vdW-DF2's lattice (a = 2.839 Å), and is 6.2 Å thick, with its lowest 50% of atoms held and Al and Co outermost. It's the face that NiAl and RhAl have lowest in rev-vdW-DF2, and its surface energy is 5% above that of CoAl's own lowest, (210), at the middle of the film's range of chemical potentials. In rev-vdW-DF2's tests of this slab with Cl, CO and an adatom, a finer k-mesh than the energies' moved an energy of adsorption by up to 0.02 eV (0.8%), a wider cell (where the site was the same) by 0.006 eV (0.3%), and more held layers by 0.04 eV (1.9%), where the percentages are of those energies' mean size. The clean slab has no moment in rev-vdW-DF2, but r²SCAN+rVV10 has a magnetic state that is 41 meV an atom lower, which isn't used.", "method": "Plane-wave PAW DFT in our DFT code. rev-vdW-DF2 made the structures and vibrations, from starts that learned potentials proposed, and r²SCAN+rVV10, optB88-vdW and RPBE are single points on those structures. optB88-vdW is close kin to rev-vdW-DF2, so their agreement shows little, and RPBE has no dispersion, so it binds large fragments too weakly. A star marks what is adsorbed. Each fragment is alone in its cell on a clean face, where a film that grows is crowded and rough. Energies are electronic, with no zero-point energy unless they say so. The slab is Al32Co32, with its lowest 32 atoms held, in a cell of 0.91 nm² by 22.5 Å, with a dipole correction. Its k-mesh is 2×2 shifted for structures and 3×3 shifted for energies, which are extrapolated from a Gaussian smearing of 0.2 eV. Each energy had a search for lower electronic states. rev-vdW-DF2's also tested for a magnet, and the other methods have spin only where it found one. Wavenumbers are with the slab held still, so by the reduced mass the stretch of a bond to one of its atoms is too low, by up to about half where that atom is much the lighter. Reactants and products are each at their lowest found, and apart, from runs that aren't among those timed here. Atoms count as bonded within 1.22 times the sum of their covalent radii plus 0.1 Å, and hollows of different stacking aren't told apart.", "search": "The learned potential PET-MAD began 64 scans, and refined the lowest, which it also tried at 24 other places. Another learned potential climbed from 32 copies of the lowest tops. DFT tried 2 of the lowest paths, and a lower one may exist. Moves between sites and conformers are taken to be faster than the step. One calculator jumped between all these structures, which is the likely cause of any warning on its trajectory's energy.", "known_errors": ["Against 15 barriers of small molecules on Ru, Rh, Ir and NiAl, derived from measurements (three are those of functionals that match molecular beams, one of them RPBE), the mean absolute error was 0.41 eV (46% of the mean size) in rev-vdW-DF2, 0.50 (55%) in r²SCAN+rVV10, 0.35 (39%) in optB88-vdW and 0.16 (18%) in RPBE. On average rev-vdW-DF2 put the 7 from the gas 0.56 eV (77%) too low, the 5 splittings on the surface 0.29 eV (31%) too low and the 3 recombinations 0.28 eV (22%) too high. In rev-vdW-DF2, 29 differences between them of over 0.2 eV (0.87 on average) were 58% off, and 86% had the right sign. So rev-vdW-DF2 missed our pass mark (0.2 eV and 25%, with differences under 50% off and 85% right in sign). RPBE met it. Trends between faces are barely tested. No measured case had a halogen, a precursor or a large ligand, or was on Mo or a silicide.", "In all 26 whole reactions that were checked against tabulated enthalpies (of metal halides, carbonyls and RuO₄), all four methods put the way from the gaseous precursor to the film too far uphill, by a mean 1.6 to 1.9 eV a molecule (47% to 57% of the mean size). Their spread doesn't show this error, and how it's shared among the steps is unknown.", "A random 162 steps were searched again on PET-MAD alone, about three times as hard and from another seed. In rev-vdW-DF2 its top was over 0.1 eV lower (about 14% of a typical barrier) in 24, and that much higher in 11. Only 10 of the lower ones were converged saddles that lead to the products, and those were at most 0.5 eV lower.", "As a test of the program alone, VASP made r²SCAN+rVV10 single points on the same structures for 1099 steps of smaller fragments without spin. Its barriers differed from our DFT code's by a mean 0.004 eV (0.6% of their mean size), and by at most 0.03."], "outcome": "The top is a saddle that was converged on DFT's forces, with a negative curvature along its mode. DFT relaxations from its two sides gave the structures before and after it. Those could stop at 0.05 eV/Å, so either may be a shelf and no true minimum. It's the highest point of a path of several stages, not all of which DFT followed.", "top_above_the_reactants_eV": {"rev-vdW-DF2": 2.0, "optB88-vdW": 2.0, "RPBE": 2.18}, "reaction_energy_eV": {"rev-vdW-DF2": 0.8, "optB88-vdW": 0.9, "RPBE": 1.11, "signs": "agree"}, "rates": {"about": "By transition-state theory, at kT/h over the highest in free energy of the top and the two sides, with no tunnelling, diffusion or count of equivalent paths. Where two fragments meet, a constant is per site, and is to be multiplied by both coverages. The adsorbate's atoms vibrate harmonically on a rigid slab, with imaginary modes and those under 50 cm⁻¹ raised to that, which understates the entropy of what is loosely bound.", "°C": [200, 300, 400], "forward": {"rev-vdW-DF2_zero_point_change_to_the_top_eV": 0.0, "rev-vdW-DF2_prefactor_over_the_top_at_300_°C_per_s": "1.3e+12", "log10_rate_constant_per_s": {"rev-vdW-DF2": [-9.1, -5.4, -2.8], "r²SCAN+rVV10": [-11.6, -7.4, -4.5], "optB88-vdW": [-9.1, -5.4, -2.8], "RPBE": [-11.0, -7.0, -4.1], "range": [2.5, 2.0, 1.7], "range_without_RPBE": [2.5, 2.0, 1.7]}}, "backward": {"rev-vdW-DF2_zero_point_change_to_the_top_eV": -0.11, "rev-vdW-DF2_prefactor_over_the_top_at_300_°C_per_s": "2.4e+13", "log10_rate_constant_per_s": {"rev-vdW-DF2": [1.8, 3.9, 5.3], "r²SCAN+rVV10": [0.7, 3.0, 4.6], "optB88-vdW": [2.7, 4.7, 6.0], "RPBE": [3.1, 5.0, 6.3], "range": [2.4, 2.0, 1.7], "range_without_RPBE": [2.0, 1.7, 1.4]}}}, "in_rev-vdW-DF2": {"apart": {"Co(Cp)*": "Co to 2 Al and 2 Co", "H*": "H to 2 Co", "Co*": "Co to 2 Al and 2 Co", "CpH*": "C to 1 Al and 1 Co (×2); C to 1 Co (×2)"}, "along_the_path": {"before": {"eV_against_the_top_on_the_structures_mesh": -0.71, "parting_Co1–C4_Å": 2.06, "forming_C10–H12_Å": 1.1, "bonded": "Co to 2 Al and 2 Co; C to 1 Al and 1 Co; H to 1 Co; C to 1 Co"}, "top": {"eV_against_the_top_on_the_structures_mesh": 0.0, "parting_Co1–C4_Å": 2.88, "forming_C10–H12_Å": 1.11, "bonded": "Co to 2 Al and 2 Co; C to 1 Co; C to 1 Al and 1 Co"}, "after": {"eV_against_the_top_on_the_structures_mesh": -0.01, "parting_Co1–C4_Å": 3.14, "forming_C10–H12_Å": 1.11, "bonded": "Co to 2 Al and 2 Co; C to 1 Al and 1 Co (×2); H to 1 Co (×2)"}}, "at_the_top": {"bonds_to_the_slab_Å": {"Co1–Co(s)": [2.19, 2.27], "Co1–Al(s)": [2.51, 2.7], "C6–Co(s)": [2.07], "C8–Co(s)": [2.19], "C8–Al(s)": [2.26]}, "own_bonds_Å": {"C2–C4": 1.36, "C4–C6": 1.46, "C6–C8": 1.45, "C2–C10": 1.51, "C8–C10": 1.54}, "bader_charge_e": -0.84, "bader_charges_e": {"Co1": -0.27, "C2": -0.06, "C4": -0.08, "C6": -0.22, "C8": -0.42, "C10": 0.01}, "work_function_eV": {"clean": 5.0, "with_it": 3.86}, "d_band_centre_of_the_bonded_atoms_when_clean_eV": -0.72, "moment_of_the_cell_μB": 3.94, "largest_move_of_a_slab_atom_Å": 0.17, "wavenumbers_cm-1": "28i 78 94 114 137 174 203 220 230 326 478 605 674 740 781 843 863 893 909 954 980 1023 1076 1097 1141 1212 1276 1319 1377 1509 2566 2619 2871 2892 3074 3107", "structure_Å": "Co1 0.00 0.00 1.54; C2 -2.45 -0.76 3.34; H3 -1.74 -1.06 4.12; C4 -2.55 0.48 2.79; H5 -1.96 1.36 3.06; C6 -3.64 0.51 1.82; H7 -4.28 1.43 1.74; C8 -4.25 -0.81 1.77; H9 -5.38 -0.84 1.80; C10 -3.52 -1.68 2.82; H11 -4.22 -1.96 3.63; H12 -3.12 -2.63 2.43; Al(s) -1.47 1.24 -0.07; Al(s) 1.90 -1.19 0.03; Co(s) 1.01 1.14 -0.13; Co(s) -0.61 -1.17 -0.21; Co(s) -3.91 1.23 -0.10; Al(s) -3.02 -1.18 -0.10; Co(s) -5.44 -1.09 -0.05"}}, "doubts": ["Some of these results are doubtful; see the notes after them."], "notes_on_the_results": {"doubts": ["Co(Cp)* has a moment, but r²SCAN+rVV10 would make the whole slab a magnet. So that method ran without spin, and its energy includes rev-vdW-DF2's change with spin, of -0.06 eV.", "Co(Cp)* has a moment in RPBE that differs from rev-vdW-DF2's by over 2 μB, so that energy may include the slab's own magnetism.", "Co* has a moment, but r²SCAN+rVV10 would make the whole slab a magnet. So that method ran without spin, and its energy includes rev-vdW-DF2's change with spin, of -0.68 eV.", "Co* has a moment in RPBE that differs from rev-vdW-DF2's by over 2 μB, so that energy may include the slab's own magnetism.", "Co* had the program's warning on its electronic state: unconfirmed state.", "The top has a moment, but r²SCAN+rVV10 would make the whole slab a magnet. So that method ran without spin, and its energy includes rev-vdW-DF2's change with spin, of -0.65 eV."]}, "run_times": ["a search for a fragment's poses with the learned potential PET-MAD (75 atoms): 460 s on 16 vCPUs (AMD EPYC).", "a search for a step's saddles with the learned potential PET-MAD (76 atoms): 6,125 s on 16 vCPUs (AMD EPYC).", "rev-vdW-DF2 search for a saddle and its ends in our DFT code, with the learned potential PET-MAD choosing the steps (76 atoms): 2,887 s on 16 vCPUs (AMD EPYC).", "rev-vdW-DF2 relaxation of a slab in our DFT code (64 atoms): 17 s on 16 vCPUs (AMD EPYC).", "rev-vdW-DF2 single point on a slab in our DFT code, with a search for lower electronic states, 4 runs (64 to 76 atoms): 11 to 626 s each on 16 vCPUs (AMD EPYC).", "r²SCAN+rVV10 single point on a slab in our DFT code, with a search for lower electronic states, 2 runs (64 to 76 atoms): 62 to 103 s each on 16 vCPUs (AMD EPYC).", "optB88-vdW single point on a slab in our DFT code, with a search for lower electronic states, 2 runs (64 to 76 atoms): 23 to 351 s each on 16 vCPUs (AMD EPYC).", "RPBE single point on a slab in our DFT code, with a search for lower electronic states, 2 runs (64 to 76 atoms): 15 to 465 s each on 16 vCPUs (AMD EPYC).", "searches for saddles and their ends with a learned potential, and not DFT (76 atoms): 27 s on one shared H100.", "rev-vdW-DF2 force constants of an adsorbate by finite differences in our DFT code, 2 runs (76 atoms): 535 to 651 s each on 16 vCPUs (AMD EPYC)."]}